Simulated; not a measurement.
{"formula": "CsEuP4O12", "space_group": "P2_1/c", "property": "relaxed structure and formation energy", "method": {"name": "r²SCAN", "program": "dft", "known_error": "On oxides and halides in our tests, it missed measured formation enthalpies by 0.07 eV per atom and volumes by 1% on average. Its competing phases and elements may have used any of our builds. Put on one zero, their energies agreed within 0.13 meV per atom in nine of ten, but about one magnetic run in fifty ended in another state."}, "notes": ["A learned potential took the relaxation's first steps, and DFT finished it. No distortion of lower symmetry was looked for, except any that an order of spins or orbitals brings, so the crystal may be unstable against one.", "The hull is built from a list of measured and predicted phases of these elements, in the same method. Most of those were relaxed by a learned potential and then loosely by DFT, which in a few left the potential's cell as it was.", "A label such as P1 counts that element's sites, in the structure's order.", "The formation energy is relative to bcc Cs, distorted bcc Eu (antiferromagnetic in r²SCAN), black P (measured enthalpies usually start from red P or else from white P, which lies higher) and O₂ molecules.", "Our list of phases has no other structure of this formula, so none was compared.", "r²SCAN puts Eu's filled 4f levels too high, which narrows the gap of a compound of divalent Eu or closes it, and its volume can be 5% too small. It also binds trivalent Eu too weakly, by about 0.6 eV for each Eu atom beyond its usual error, in our test against measurement.", "Beside the open 4f shell of trivalent Ce, Eu or Yb, the gap in r²SCAN usually opens at the 4f levels, and was 4 to 8 times too narrow in our tests on five oxides.", "r²SCAN can choose the wrong magnetic order, or give one to a crystal that really has none."], "caution": "Some of these results are doubtful; see the notes after them.", "structure": {"cell": {"a": 10.412, "b": 8.983, "c": 12.955, "beta": 123.75}, "sites": [["Cs", "4e", 0.2241, 0.0621, 0.0408], ["Eu", "4e", 0.3172, 0.7255, 0.8182], ["P", "4e", 0.0312, 0.0283, 0.2851], ["P", "4e", 0.1999, 0.6058, 0.0259], ["P", "4e", 0.3258, 0.1744, 0.3667], ["P", "4e", 0.3857, 0.0931, 0.7413], ["O", "4e", 0.0436, 0.5432, 0.9046], ["O", "4e", 0.0767, 0.5819, 0.7247], ["O", "4e", 0.1242, 0.5968, 0.2939], ["O", "4e", 0.1594, 0.1583, 0.3467], ["O", "4e", 0.1627, 0.7085, 0.096], ["O", "4e", 0.2666, 0.0496, 0.5991], ["O", "4e", 0.2787, 0.2075, 0.757], ["O", "4e", 0.3001, 0.6624, 0.9861], ["O", "4e", 0.3707, 0.0332, 0.3346], ["O", "4e", 0.4209, 0.5388, 0.3225], ["O", "4e", 0.4287, 0.2457, 0.4897], ["O", "4e", 0.4832, 0.6773, 0.7459]], "relaxed_in": "r²SCAN", "before_relaxation": {"source": "a measured one from the Crystallography Open Database", "space_group": "P2_1/c", "cell": {"a": 10.357, "b": 8.961, "c": 12.935, "beta": 123.85}, "sites": [["Cs", "4e", 0.22, 0.0655, 0.0402], ["Eu", "4e", 0.3172, 0.7264, 0.8191], ["P", "4e", 0.0305, 0.0284, 0.2855], ["P", "4e", 0.1983, 0.6065, 0.0257], ["P", "4e", 0.3263, 0.1748, 0.3667], ["P", "4e", 0.3865, 0.0926, 0.7417], ["O", "4e", 0.042, 0.5428, 0.9043], ["O", "4e", 0.0767, 0.5823, 0.7252], ["O", "4e", 0.1259, 0.5968, 0.2948], ["O", "4e", 0.1589, 0.1588, 0.347], ["O", "4e", 0.1598, 0.7098, 0.0953], ["O", "4e", 0.2659, 0.0486, 0.5994], ["O", "4e", 0.2789, 0.2063, 0.7576], ["O", "4e", 0.2988, 0.6627, 0.9863], ["O", "4e", 0.3712, 0.0336, 0.3346], ["O", "4e", 0.4236, 0.539, 0.3233], ["O", "4e", 0.4295, 0.2458, 0.4898], ["O", "4e", 0.4838, 0.6781, 0.7471]]}}, "values": {"formation_energy_eV_per_atom": -2.568, "energy_above_hull_meV_per_atom": 0, "cohesive_energy_eV_per_atom": 5.37, "band_gap_eV": 0.72, "gap_is_direct": true, "least_direct_gap_eV": 0.72, "density_g_per_cm3": 3.96, "volume_Å3_per_atom": 13.99, "magnetic_order": "ferromagnetic", "kind_of_order_is_decided_in_this_method": false, "net_moment_μB_per_formula_unit": 6.0, "dimensions_of_bonding": 3, "is_polar": false, "nearest_neighbours_Å": {"P–O": 1.48, "Eu–O": 2.35, "Cs–O": 3.09}, "neighbours": {"Cs": "14 O at 3.09 to 3.96 Å [1 more O at 4.23 Å]", "Eu": "8 O at 2.35 to 2.47 Å [EuO₈ square antiprism]", "P1, P2, P3 and P4": "4 O at 1.48 to 1.62 Å", "O1": "2 P at 1.61 Å (125° apart)", "O2 and O5": "1 P at 1.49 Å, 1 Eu at 2.46 to 2.47 Å and 2 Cs (1 at 3.11 to 3.39 and 1 at 3.71 to 3.96 Å)", "O3, O9, O10, O11 and O12": "1 P at 1.48 to 1.49 Å, 1 Eu at 2.36 to 2.45 Å and 1 Cs at 3.09 to 3.32 Å", "O4, O6 and O7": "2 P at 1.60 to 1.62 Å (130 to 134° apart) and 1 Cs at 3.27 to 3.54 Å", "O8": "1 P at 1.49 Å and 1 Eu at 2.35 Å"}, "shortest_distances_of_other_pairs_Å": {"Cs–P": 3.62}, "lowest_mixture_of_other_formulas": [{"formula": "EuP3O9", "space_group": "C222_1", "share_of_atoms": 0.722, "formation_energy_eV_per_atom": -2.577, "structure_is_from": "the Materials Project"}, {"formula": "CsPO3", "space_group": "P2_1/c", "share_of_atoms": 0.278, "formation_energy_eV_per_atom": -2.452, "structure_is_from": "the Materials Project"}], "energy_above_that_mixture_meV_per_atom": -26}, "measured": ["Measured at an unlisted temperature: a = 10.357 Å, b = 8.961 Å, c = 12.935 Å and β = 123.85° (Zhu et al., Acta Crystallographica E, 2009; COD 2223299). The relaxed volume is 1.1% larger. In the measured cell, the relaxed fractional coordinates put every atom within 0.05 Å of its measured place.", "Measured: volume 13.85 Å³/atom (293 K, diffraction)."], "notes_on_the_results": {"notes": ["The lowest orders that were compared lie within 1 meV per magnetic atom of each other, so in this method the crystal would order only below about 10 K, if at all, unless other pairs of spins couple more strongly.", "Through its 8 O, Eu shares corners with 8 P. Through its 4 O, each P shares corners with 2 Eu and 2 P (P–O–P 125 to 134°). That count leaves out Cs.", "The relaxed crystal is itself among the listed phases, one from the Materials Project, and the Materials Project or the COD lists a sample in its space group.", "Its Eu has a moment of about 6 μB, which marks it as trivalent, or nearly so. The real trivalent ion has no moment in its ground state, since its orbital moment, which is left out here, cancels its spin. r²SCAN also puts its one empty majority-spin 4f level at or just above the Fermi level, which closes any real gap or makes it far too narrow.", "The magnetic order is undecided, since the lowest states are too close to rank with confidence.", "The band gap is direct, at Γ. Both edges of the gap belong to the majority spin."]}, "run_times": {"relaxation_and_ground_state": ["The learned potential PET-OMat, first guess at the structure, which DFT may not use (72 atoms): 24 s on 4 vCPUs (Intel Xeon).", "r²SCAN single point, 17 runs (spin-polarised): from 28 s (72 atoms, 12 k-points) to 3.4 min (72 atoms, 48 k-points) on 16 vCPUs (AMD EPYC), summing to 21 min.", "r²SCAN relaxation (72 atoms, 24 k-points, spin-polarised, 8 steps): 98 s on 16 vCPUs (AMD EPYC).", "r²SCAN single point with band energies, 2 runs (72 atoms, 48 k-points, spin-polarised): 87 s (bands at 6 k-points) and 3.0 min (bands at 76 k-points) on 16 vCPUs (AMD EPYC).", "Together these used 7.2 vCPU-hours."]}}